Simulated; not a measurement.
{"formula": "Rb6H2ICl3", "space_group": "C2/m", "property": "electric field gradients and quadrupole couplings", "method": {"name": "r²SCAN+rVV10", "program": "dft", "known_error": "In our tests on 74 crystals, 83 quadrupole couplings of various elements lay typically 10% from the measured ones, and within 25% four times in five, though small ones can be far off."}, "notes": ["The gradients are for atoms at rest. Vzz is the tensor's principal value of largest size. A coupling is the size of eQVzz/h, for the isotope's tabulated quadrupole moment Q (Stone, IAEA, INDC(NDS)-0833, 2021). A site's number counts its element's sites in the structure's order.", "Spin–orbit coupling is left out, which can move the gradients at and beside I. In our tests it moved some heavy elements' by next to nothing, and Bi's in Bi₂Se₃ by over half.", "Our tests had no ²H.", "The remaining notes are on the crystal's structure and ground state.", "The gap in r²SCAN+rVV10 is typically 20 to 30% too narrow, by our tests."], "caution": "Some of these results are doubtful; see the notes after them.", "structure": {"cell": {"a": 20.168, "b": 4.656, "c": 9.337, "beta": 103.39}, "sites": [["Rb", "4i", 0.1712, 0, 0.5752], ["Rb", "4i", 0.1763, 0, 0.099], ["Rb", "4i", 0.491, 0, 0.7221], ["H", "4i", 0.3273, 0, 0.6566], ["I", "2a", 0, 0, 0], ["Cl", "2c", 0, 0, 0.5], ["Cl", "4i", 0.3385, 0, 0.172]], "relaxed_in": "r²SCAN+rVV10", "starting_structure": "a calculated one from the Alexandria database"}, "values": {"sites": {"Rb1": {"Vzz_1e21_V_per_m2": -0.84, "asymmetry": 0.87, "isotope": "87Rb", "quadrupole_coupling_size_MHz": 2.71, "highest_NQR_line_MHz": 1.52}, "Rb2": {"Vzz_1e21_V_per_m2": -2.96, "asymmetry": 0.01, "isotope": "87Rb", "quadrupole_coupling_size_MHz": 9.56, "highest_NQR_line_MHz": 4.78}, "Rb3": {"Vzz_1e21_V_per_m2": 2.05, "asymmetry": 0.31, "isotope": "87Rb", "quadrupole_coupling_size_MHz": 6.62, "highest_NQR_line_MHz": 3.36}, "H": {"Vzz_1e21_V_per_m2": 0.014, "asymmetry": 0.54, "isotope": "2H", "quadrupole_coupling_size_MHz": 0.001, "highest_NQR_line_MHz": 0.0009}, "I": {"Vzz_1e21_V_per_m2": 3.5, "asymmetry": 0.28, "isotope": "127I", "quadrupole_coupling_size_MHz": 58.2, "highest_NQR_line_MHz": 17.2}, "Cl1": {"Vzz_1e21_V_per_m2": 1.23, "asymmetry": 0.58, "Vzz_axis": "along a (towards a neighbouring Rb)", "isotope": "35Cl", "quadrupole_coupling_size_MHz": 2.44, "highest_NQR_line_MHz": 1.28}, "Cl2": {"Vzz_1e21_V_per_m2": -0.68, "asymmetry": 0.93, "Vzz_axis": "at 17° to its shortest bond (to Rb)", "isotope": "35Cl", "quadrupole_coupling_size_MHz": 1.34, "highest_NQR_line_MHz": 0.762}}}, "ground_state": {"method": "r²SCAN+rVV10", "program": "dft", "energy_above_hull_meV_per_atom": 45, "magnetic_order": "none"}, "notes_on_the_results": {"notes": ["By Löwdin's projections, Cl1's p orbital along the axis of Vzz holds 1.94 electrons, and the two across it 1.94 each on average; Cl2's p orbital along the axis of Vzz holds 1.94 electrons, and the two across it 1.94 each on average. These counts move charge from anions to cations, so they compare only between sites with like neighbours, and to about 0.03 electron. In our tests an imbalance of under 0.2 electron followed the gradient poorly.", "Where the asymmetry is near 1, Vzz's sign and axis say little."]}, "run_times": {"this_property": ["r²SCAN+rVV10 single point with electric field gradients (12 atoms, 96 k-points): 11 s on 16 vCPUs (Intel Xeon).", "r²SCAN+rVV10 single point (12 atoms, 96 k-points): 18 s on 16 vCPUs (Intel Xeon).", "Together these used 7.7 vCPU-minutes."]}}